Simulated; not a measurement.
{"formula": "PdAu2Al6", "space_group": "Immm", "property": "optical response and colour of a metal", "method": {"name": "r²SCAN", "program": "dft", "known_error": "In our tests on 21 metals, its reflectance near 633 nm missed the measured one by 4 percentage points in the median, but by 19 to 28 in copper, TiN and AuAl₂, and in an earlier test by 38 in VN."}, "notes": ["The spectrum is that of independent particles, without local fields or spin–orbit coupling. The free electrons' damping isn't calculated, but taken as 0.1 eV. The transitions between bands are smeared by 0.1 eV, and their lifetimes, which would smooth peaks and dips, are left out.", "A reflectance is a flat surface's at normal incidence, and the colour is that of its mirror reflection in daylight. They and ε are means over polarisations. The film is free-standing and has that mean ε, and the sunlight is AM1.5G. The sphere is far smaller than the wavelength, and a value for a range is a mean over photon energy. The dip is the lowest clear local minimum from 390 to 750 nm, and its place is only rough.", "r²SCAN puts the filled d bands of Au too high, so any transitions from them begin too low, in a true metal by some tenths of an eV.", "The lowest plasmon is taken as the first energy at which ε₁ rises through zero with an ε₂ under 2, or under 5 if that zero is sharp. The strongest peak of energy loss can lie far higher."], "values": {"unscreened_plasma_energy_of_free_electrons_eV": 7.73, "least_unscreened_plasma_energy_over_polarisations_eV": 7.64, "polarisation_of_plasmon_and_onset": "none, as they are those of the mean ε", "lowest_plasmon_eV": 2.46, "interband_onset_eV": null, "width_of_clear_window_above_plasmon_eV": 0.0, "reflectance_percent": {"450 nm": 22, "550 nm": 68, "633 nm": 88, "650 nm": 89}, "permittivity_at_633_nm": {"ε1": -10, "ε2": 2.3}, "dip_in_reflectance": {"wavelength_nm": 480, "reflectance_percent": 16}, "interband_ε2": {"0.5 eV": 50, "0.75 eV": 18, "1 eV": 7.7, "1.25 eV": 4.1, "1.5 eV": 2.6, "2 eV": 1.4, "3 eV": 10, "5 eV": 6.2}, "plasmonic_quality_−ε1/ε2_at_633_nm": 4.5, "colour_CIELAB": {"L*": 84, "a*": 14, "b*": 50, "C*": 52}, "sunlight_absorbed_by_an_opaque_piece_percent": 23, "daylight_through_a_10_nm_film_percent": 73, "width_of_hyperbolic_range_eV": 0.0, "absorption_of_a_small_sphere_in_water_um2_per_um3": {"400 to 700 nm": 30, "700 to 1350 nm": 1.2}, "mean_interband_ε2_from_800_to_2500_nm": 13}, "structure": {"cell": {"a": 4.224, "b": 5.978, "c": 12.688}, "sites": [["Pd", "2a", 0, 0, 0], ["Au", "4i", 0, 0, 0.3334], ["Al", "4h", 0, 0.2591, 0.5], ["Al", "8l", 0, 0.2452, 0.1632]], "relaxed_in": "r²SCAN", "starting_structure": "a calculated one from the Alexandria database"}, "ground_state": {"method": "r²SCAN", "program": "dft", "energy_above_hull_meV_per_atom": 4, "magnetic_order": "none"}, "notes_on_the_results": {"notes": ["The free electrons' plasma energy is 7.73 eV (7.9 along a, 7.6 along b and 7.6 along c). With the transitions between bands, the lowest plasmon lies at 2.46 eV, where the mean ε₁ rises through zero and ε₂, with the free electrons' part, is 2.5. With such a loss a zero counts only if its width is under a fifth of its energy, and this one's width is 0.30 eV. By axis, the lowest plasmons are: 2.47 eV along a, 2.47 eV along b and 2.46 eV along c.", "Up to 8 eV, the mean ε₂ of the transitions between bands has a local peak of 17 at 3.4 eV. It is already over 1 at 0.3 eV, the lowest energy that is looked at, so no onset is given. It is over 1 at the plasmon, so no clear window, in which it would stay under 1, opens there.", "Between 0.5 and 5 eV, a small sphere of it in water absorbs with its most prominent peak at 2.26 eV, where its cross-section for each volume is 121 μm² per μm³ and ε is −3.6 + 2.0i. The sphere's plasmon needs ε₁ near −3.5 and a small ε₂."]}, "run_times": {"this_property": ["r²SCAN single point with independent-particle optics (9 atoms, 432 k-points, 92 bands, k·p interpolation between the k-points): 90 s on 4 vCPUs (AMD EPYC)."]}}